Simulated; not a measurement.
{"series": "the reactions of one bond (at Si182–O220, one of the stack's own Si–O bonds) in a stack of amorphous SiO₂ on β-Ga₂O₃(-201), by the reagent", "what_changes": "the reagent", "about": "These values are gathered from the members' own records, and the series may have further members that aren't given here. A pair of members is compared in the methods that have both. The methods disagree on it if two put it in opposite orders, each by more than any stated margin, and it's otherwise too close to tell if one is within that margin. Signs are counted likewise. A percentage is null where the mean size is within the margin. Agreement between methods doesn't show that they're right.", "quantities": [{"quantity": "the barrier from the start, in eV", "methods_and_checks": ["Plane-wave PAW DFT, with waves that fade out about a cutoff of 510 eV and end at 561, the one k-point (¼, ¼, ¼) and 0.01 eV of Gaussian smearing. A learned potential proposed each route, and r²SCAN and HSE06 each relaxed its ends and its elastic band, unless a member's note says otherwise. The other hybrids are single points on HSE06's path, and the other functionals on r²SCAN's. Each member has its own lowest route, so the partner atoms can differ, as well as what the series changes. A route has a start and an end. Each is this route's own local minimum, with the reactants or the products side by side, and their lowest form can lie well under it. Against 10 measured activation energies of H₂'s reaction with dangling bonds and of the H's loss, with zero-point terms, HSE06 was 0.35 eV off on average (16% of their size). That missed our marks, but beat predicting no change between like cases. The others' mean misses were: HISS 0.36 eV (17%), r²SCAN 0.39 eV (18%). At the Si and Ge of a channel, its barriers counted from H₂ in the gas were on average 0.33 eV too low (21%), and its energies to free an H atom 0.48 eV too high (18%). Some of the measured barriers count from H₂ dissolved in the oxide, which could move that first error by 0.1 eV (6%) either way. Those are all in Si, SiGe, SiC or SiO₂, and no other material's, passivant's or step's energy was checked. On amorphous SiO₂ on β-Ga₂O₃(-201): In HSE06 the clean stack has filled states on O up to 0.4 eV over the crystal's valence edge, which can take a hole from a defect."], "members": [{"member": "HF", "note": "The step is Si–O + HF → Si–F + H–O. In HSE06 and r²SCAN the step between the relaxed ends differs from its name, as O203–H251 also forms. In HSE06 and r²SCAN the program warned that an end may lie above its minimum, which would make the barrier from it too low. In HSE06 and r²SCAN the top is that of the reactants' approach, and F250–H251 breaks between later images, so no rates are given. In r²SCAN another route's start, with the reactants placed otherwise, lies 0.09 eV under this one's, so the barrier from there is that much higher.", "HSE06": 0.87, "HISS": 0.91, "r²SCAN": 0.82, "r²SCAN+rVV10": 0.82, "RPBE": 0.84}, {"member": "H₂", "note": "The step is Si–O + H₂ → Si–H + H–O. In HSE06 and r²SCAN the step between the relaxed ends differs from its name, as O203–H251 also forms. In HSE06 and r²SCAN the program warned that an end may lie above its minimum, which would make the barrier from it too low. In HSE06 the path passes a well of at least 0.43 eV, so it is more than one step, and only one of its tops was climbed. In r²SCAN the path passes a well of at least 0.52 eV, so it is more than one step, and only one of its tops was climbed. In r²SCAN another route's start, with the reactants placed otherwise, lies 0.51 eV under this one's, so the barrier from there is that much higher.", "HSE06": 1.09, "HISS": 1.2, "r²SCAN": 1.18, "r²SCAN+rVV10": 1.2, "RPBE": 1.05}, {"member": "H₂O", "note": "The step is Si–O + H₂O → Si–OH + H–O. In HSE06 and r²SCAN the step between the relaxed ends differs from its name, as O203–H252 also forms and Si182–O250 is bonded at both ends.", "HSE06": 0.07, "HISS": 0.02, "r²SCAN": 0.07, "r²SCAN+rVV10": 0.08, "RPBE": 0.12}, {"member": "an H atom", "note": "The step is Si–O + a free H atom → Si• + H–O. In HSE06 and r²SCAN the step between the relaxed ends differs from its name, as Si182–O246 also forms. In HSE06 and r²SCAN the program warned that an end may lie above its minimum, which would make the barrier from it too low. In HSE06 and r²SCAN the top still has the start's bonds unstretched. They change between other images, where a top of their own wasn't climbed, and could be higher. In HSE06 the path passes a well of at least 0.58 eV, so it is more than one step, and only one of its tops was climbed. In HSE06 the path dips at least 0.32 eV under its start on that side of the top, so the barrier from that dip is higher. In HSE06 the path dips at least 0.58 eV under its end on that side of the top, so the barrier from that dip is higher. In r²SCAN the path passes a well of at least 0.65 eV, so it is more than one step, and only one of its tops was climbed. In r²SCAN the path dips at least 0.27 eV under its start on that side of the top, so the barrier from that dip is higher. In r²SCAN the path dips at least 0.65 eV under its end on that side of the top, so the barrier from that dip is higher. In r²SCAN another route's start, with the reactants placed otherwise, lies 0.28 eV under this one's, so the barrier from there is that much higher. The two paths differ in whether Ga58–O185 changes, so some of the functionals' spread may come from that.", "HSE06": 0.79, "HISS": 1.01, "LC-ωPBE": 1.04, "r²SCAN": 0.67, "r²SCAN+rVV10": 0.68, "RPBE": 0.44}], "agreement": {"margin": 0.05, "all methods": {"on_each_member's_sign": {"agree": 3, "disagree": 0, "too_close_to_tell": 1}, "on_each_pair's_order": {"agree": 5, "disagree": 1}}, "HISS against HSE06": {"on_each_member's_sign": {"agree": 3, "disagree": 0, "too_close_to_tell": 1}, "on_each_pair's_order": {"agree": 5, "disagree": 1}, "mean_difference": 0.08, "mean_absolute_difference_as_percent_of_the_mean_size": 14.9, "mean_absolute_difference_in_changes_between_members_as_percent_of_their_mean_size": 28.0}, "r²SCAN against HSE06": {"on_each_member's_sign": {"agree": 4, "disagree": 0}, "on_each_pair's_order": {"agree": 6, "disagree": 0}, "mean_difference": -0.02, "mean_absolute_difference_as_percent_of_the_mean_size": 9.2, "mean_absolute_difference_in_changes_between_members_as_percent_of_their_mean_size": 21.7}, "r²SCAN+rVV10 against HSE06": {"on_each_member's_sign": {"agree": 4, "disagree": 0}, "on_each_pair's_order": {"agree": 6, "disagree": 0}, "mean_difference": -0.01, "mean_absolute_difference_as_percent_of_the_mean_size": 9.9, "mean_absolute_difference_in_changes_between_members_as_percent_of_their_mean_size": 22.9}, "RPBE against HSE06": {"on_each_member's_sign": {"agree": 4, "disagree": 0}, "on_each_pair's_order": {"agree": 6, "disagree": 0}, "mean_difference": -0.0925, "mean_absolute_difference_as_percent_of_the_mean_size": 16.7, "mean_absolute_difference_in_changes_between_members_as_percent_of_their_mean_size": 38.5}}}, {"quantity": "the reverse barrier, in eV", "methods_and_checks": ["Plane-wave PAW DFT, with waves that fade out about a cutoff of 510 eV and end at 561, the one k-point (¼, ¼, ¼) and 0.01 eV of Gaussian smearing. A learned potential proposed each route, and r²SCAN and HSE06 each relaxed its ends and its elastic band, unless a member's note says otherwise. The other hybrids are single points on HSE06's path, and the other functionals on r²SCAN's. Each member has its own lowest route, so the partner atoms can differ, as well as what the series changes. A route has a start and an end. Each is this route's own local minimum, with the reactants or the products side by side, and their lowest form can lie well under it. Against 10 measured activation energies of H₂'s reaction with dangling bonds and of the H's loss, with zero-point terms, HSE06 was 0.35 eV off on average (16% of their size). That missed our marks, but beat predicting no change between like cases. The others' mean misses were: HISS 0.36 eV (17%), r²SCAN 0.39 eV (18%). At the Si and Ge of a channel, its barriers counted from H₂ in the gas were on average 0.33 eV too low (21%), and its energies to free an H atom 0.48 eV too high (18%). Some of the measured barriers count from H₂ dissolved in the oxide, which could move that first error by 0.1 eV (6%) either way. Those are all in Si, SiGe, SiC or SiO₂, and no other material's, passivant's or step's energy was checked. On amorphous SiO₂ on β-Ga₂O₃(-201): In HSE06 the clean stack has filled states on O up to 0.4 eV over the crystal's valence edge, which can take a hole from a defect."], "members": [{"member": "HF", "note": "The step is Si–O + HF → Si–F + H–O. In HSE06 and r²SCAN the step between the relaxed ends differs from its name, as O203–H251 also forms. In HSE06 and r²SCAN the program warned that an end may lie above its minimum, which would make the barrier from it too low. In HSE06 and r²SCAN the top is that of the reactants' approach, and F250–H251 breaks between later images, so no rates are given. In r²SCAN another route's start, with the reactants placed otherwise, lies 0.09 eV under this one's, so the barrier from there is that much higher.", "HSE06": 1.9, "HISS": 2.0, "r²SCAN": 1.86, "r²SCAN+rVV10": 1.84, "RPBE": 1.63}, {"member": "H₂", "note": "The step is Si–O + H₂ → Si–H + H–O. In HSE06 and r²SCAN the step between the relaxed ends differs from its name, as O203–H251 also forms. In HSE06 and r²SCAN the program warned that an end may lie above its minimum, which would make the barrier from it too low. In HSE06 the path passes a well of at least 0.43 eV, so it is more than one step, and only one of its tops was climbed. In r²SCAN the path passes a well of at least 0.52 eV, so it is more than one step, and only one of its tops was climbed. In r²SCAN another route's start, with the reactants placed otherwise, lies 0.51 eV under this one's, so the barrier from there is that much higher.", "HSE06": 1.59, "HISS": 1.67, "r²SCAN": 1.57, "r²SCAN+rVV10": 1.58, "RPBE": 1.45}, {"member": "H₂O", "note": "The step is Si–O + H₂O → Si–OH + H–O. In HSE06 and r²SCAN the step between the relaxed ends differs from its name, as O203–H252 also forms and Si182–O250 is bonded at both ends.", "HSE06": 1.11, "HISS": 1.13, "r²SCAN": 1.11, "r²SCAN+rVV10": 1.11, "RPBE": 1.08}], "agreement": {"margin": 0.05, "all methods": {"on_each_member's_sign": {"agree": 3, "disagree": 0}, "on_each_pair's_order": {"agree": 3, "disagree": 0}}, "HISS against HSE06": {"on_each_member's_sign": {"agree": 3, "disagree": 0}, "on_each_pair's_order": {"agree": 3, "disagree": 0}, "mean_difference": 0.0667, "mean_absolute_difference_as_percent_of_the_mean_size": 4.3, "mean_absolute_difference_in_changes_between_members_as_percent_of_their_mean_size": 10.1}, "r²SCAN against HSE06": {"on_each_member's_sign": {"agree": 3, "disagree": 0}, "on_each_pair's_order": {"agree": 3, "disagree": 0}, "mean_difference": -0.02, "mean_absolute_difference_as_percent_of_the_mean_size": 1.3, "mean_absolute_difference_in_changes_between_members_as_percent_of_their_mean_size": 5.1}, "r²SCAN+rVV10 against HSE06": {"on_each_member's_sign": {"agree": 3, "disagree": 0}, "on_each_pair's_order": {"agree": 3, "disagree": 0}, "mean_difference": -0.0233, "mean_absolute_difference_as_percent_of_the_mean_size": 1.5, "mean_absolute_difference_in_changes_between_members_as_percent_of_their_mean_size": 7.6}, "RPBE against HSE06": {"on_each_member's_sign": {"agree": 3, "disagree": 0}, "on_each_pair's_order": {"agree": 3, "disagree": 0}, "mean_difference": -0.147, "mean_absolute_difference_as_percent_of_the_mean_size": 9.6, "mean_absolute_difference_in_changes_between_members_as_percent_of_their_mean_size": 30.4}}}, {"quantity": "the reaction energy, in eV", "methods_and_checks": ["Plane-wave PAW DFT, with waves that fade out about a cutoff of 510 eV and end at 561, the one k-point (¼, ¼, ¼) and 0.01 eV of Gaussian smearing. A learned potential proposed each route, and r²SCAN and HSE06 each relaxed its ends and its elastic band, unless a member's note says otherwise. The other hybrids are single points on HSE06's path, and the other functionals on r²SCAN's. Each member has its own lowest route, so the partner atoms can differ, as well as what the series changes. A route has a start and an end. Each is this route's own local minimum, with the reactants or the products side by side, and their lowest form can lie well under it. Against 10 measured activation energies of H₂'s reaction with dangling bonds and of the H's loss, with zero-point terms, HSE06 was 0.35 eV off on average (16% of their size). That missed our marks, but beat predicting no change between like cases. The others' mean misses were: HISS 0.36 eV (17%), r²SCAN 0.39 eV (18%). At the Si and Ge of a channel, its barriers counted from H₂ in the gas were on average 0.33 eV too low (21%), and its energies to free an H atom 0.48 eV too high (18%). Some of the measured barriers count from H₂ dissolved in the oxide, which could move that first error by 0.1 eV (6%) either way. Those are all in Si, SiGe, SiC or SiO₂, and no other material's, passivant's or step's energy was checked. On amorphous SiO₂ on β-Ga₂O₃(-201): In HSE06 the clean stack has filled states on O up to 0.4 eV over the crystal's valence edge, which can take a hole from a defect."], "members": [{"member": "HF", "note": "The step is Si–O + HF → Si–F + H–O. In HSE06 and r²SCAN the step between the relaxed ends differs from its name, as O203–H251 also forms. In HSE06 and r²SCAN the program warned that an end may lie above its minimum, which would make the barrier from it too low. In HSE06 and r²SCAN the top is that of the reactants' approach, and F250–H251 breaks between later images, so no rates are given. In r²SCAN another route's start, with the reactants placed otherwise, lies 0.09 eV under this one's, so the barrier from there is that much higher.", "HSE06": -1.03, "HISS": -1.09, "r²SCAN": -1.04, "r²SCAN+rVV10": -1.03, "RPBE": -0.79}, {"member": "H₂", "note": "The step is Si–O + H₂ → Si–H + H–O. In HSE06 and r²SCAN the step between the relaxed ends differs from its name, as O203–H251 also forms. In HSE06 and r²SCAN the program warned that an end may lie above its minimum, which would make the barrier from it too low. In HSE06 the path passes a well of at least 0.43 eV, so it is more than one step, and only one of its tops was climbed. In r²SCAN the path passes a well of at least 0.52 eV, so it is more than one step, and only one of its tops was climbed. In r²SCAN another route's start, with the reactants placed otherwise, lies 0.51 eV under this one's, so the barrier from there is that much higher.", "HSE06": -0.5, "HISS": -0.48, "r²SCAN": -0.39, "r²SCAN+rVV10": -0.38, "RPBE": -0.41}, {"member": "H₂O", "note": "The step is Si–O + H₂O → Si–OH + H–O. In HSE06 and r²SCAN the step between the relaxed ends differs from its name, as O203–H252 also forms and Si182–O250 is bonded at both ends.", "HSE06": -1.04, "HISS": -1.11, "r²SCAN": -1.04, "r²SCAN+rVV10": -1.03, "RPBE": -0.96}], "agreement": {"margin": 0.05, "all methods": {"on_each_member's_sign": {"agree": 3, "disagree": 0}, "on_each_pair's_order": {"agree": 2, "disagree": 0, "too_close_to_tell": 1}}, "HISS against HSE06": {"on_each_member's_sign": {"agree": 3, "disagree": 0}, "on_each_pair's_order": {"agree": 2, "disagree": 0, "too_close_to_tell": 1}, "mean_difference": -0.0367, "mean_absolute_difference_as_percent_of_the_mean_size": 5.8, "mean_absolute_difference_in_changes_between_members_as_percent_of_their_mean_size": 16.7}, "r²SCAN against HSE06": {"on_each_member's_sign": {"agree": 3, "disagree": 0}, "on_each_pair's_order": {"agree": 2, "disagree": 0, "too_close_to_tell": 1}, "mean_difference": 0.0333, "mean_absolute_difference_as_percent_of_the_mean_size": 4.7, "mean_absolute_difference_in_changes_between_members_as_percent_of_their_mean_size": 22.2}, "r²SCAN+rVV10 against HSE06": {"on_each_member's_sign": {"agree": 3, "disagree": 0}, "on_each_pair's_order": {"agree": 2, "disagree": 0, "too_close_to_tell": 1}, "mean_difference": 0.0433, "mean_absolute_difference_as_percent_of_the_mean_size": 5.1, "mean_absolute_difference_in_changes_between_members_as_percent_of_their_mean_size": 22.2}, "RPBE against HSE06": {"on_each_member's_sign": {"agree": 3, "disagree": 0}, "on_each_pair's_order": {"agree": 2, "disagree": 0, "too_close_to_tell": 1}, "mean_difference": 0.137, "mean_absolute_difference_as_percent_of_the_mean_size": 16.0, "mean_absolute_difference_in_changes_between_members_as_percent_of_their_mean_size": 29.6}}}, {"quantity": "the top's height over the separated reactants, with the site neutral, any molecule in the gas and any carrier at the band edge of β-Ga₂O₃, in eV", "methods_and_checks": ["Plane-wave PAW DFT, with waves that fade out about a cutoff of 510 eV and end at 561, the one k-point (¼, ¼, ¼) and 0.01 eV of Gaussian smearing. A learned potential proposed each route, and r²SCAN and HSE06 each relaxed its ends and its elastic band, unless a member's note says otherwise. The other hybrids are single points on HSE06's path, and the other functionals on r²SCAN's. Each member has its own lowest route, so the partner atoms can differ, as well as what the series changes. A route has a start and an end. Each is this route's own local minimum, with the reactants or the products side by side, and their lowest form can lie well under it. Against 10 measured activation energies of H₂'s reaction with dangling bonds and of the H's loss, with zero-point terms, HSE06 was 0.35 eV off on average (16% of their size). That missed our marks, but beat predicting no change between like cases. The others' mean misses were: HISS 0.36 eV (17%), r²SCAN 0.39 eV (18%). At the Si and Ge of a channel, its barriers counted from H₂ in the gas were on average 0.33 eV too low (21%), and its energies to free an H atom 0.48 eV too high (18%). Some of the measured barriers count from H₂ dissolved in the oxide, which could move that first error by 0.1 eV (6%) either way. Those are all in Si, SiGe, SiC or SiO₂, and no other material's, passivant's or step's energy was checked. On amorphous SiO₂ on β-Ga₂O₃(-201): In HSE06 the clean stack has filled states on O up to 0.4 eV over the crystal's valence edge, which can take a hole from a defect."], "members": [{"member": "HF", "note": "The step is Si–O + HF → Si–F + H–O. In HSE06 and r²SCAN the step between the relaxed ends differs from its name, as O203–H251 also forms. In HSE06 and r²SCAN the program warned that an end may lie above its minimum, which would make the barrier from it too low. In HSE06 and r²SCAN the top is that of the reactants' approach, and F250–H251 breaks between later images, so no rates are given. In r²SCAN another route's start, with the reactants placed otherwise, lies 0.09 eV under this one's, so the barrier from there is that much higher.", "HSE06": 0.99, "HISS": 0.95, "r²SCAN": 0.72, "r²SCAN+rVV10": 0.54, "RPBE": 1.41}, {"member": "H₂", "note": "The step is Si–O + H₂ → Si–H + H–O. In HSE06 and r²SCAN the step between the relaxed ends differs from its name, as O203–H251 also forms. In HSE06 and r²SCAN the program warned that an end may lie above its minimum, which would make the barrier from it too low. In HSE06 the path passes a well of at least 0.43 eV, so it is more than one step, and only one of its tops was climbed. In r²SCAN the path passes a well of at least 0.52 eV, so it is more than one step, and only one of its tops was climbed. In r²SCAN another route's start, with the reactants placed otherwise, lies 0.51 eV under this one's, so the barrier from there is that much higher.", "HSE06": 1.82, "HISS": 1.84, "r²SCAN": 1.82, "r²SCAN+rVV10": 1.73, "RPBE": 2.17}, {"member": "H₂O", "note": "The step is Si–O + H₂O → Si–OH + H–O. In HSE06 and r²SCAN the step between the relaxed ends differs from its name, as O203–H252 also forms and Si182–O250 is bonded at both ends.", "HSE06": 0.86, "HISS": 0.74, "r²SCAN": 0.64, "r²SCAN+rVV10": 0.42, "RPBE": 1.66}, {"member": "an H atom", "note": "The step is Si–O + a free H atom → Si• + H–O. In HSE06 and r²SCAN the step between the relaxed ends differs from its name, as Si182–O246 also forms. In HSE06 and r²SCAN the program warned that an end may lie above its minimum, which would make the barrier from it too low. In HSE06 and r²SCAN the top still has the start's bonds unstretched. They change between other images, where a top of their own wasn't climbed, and could be higher. In HSE06 the path passes a well of at least 0.58 eV, so it is more than one step, and only one of its tops was climbed. In HSE06 the path dips at least 0.32 eV under its start on that side of the top, so the barrier from that dip is higher. In HSE06 the path dips at least 0.58 eV under its end on that side of the top, so the barrier from that dip is higher. In r²SCAN the path passes a well of at least 0.65 eV, so it is more than one step, and only one of its tops was climbed. In r²SCAN the path dips at least 0.27 eV under its start on that side of the top, so the barrier from that dip is higher. In r²SCAN the path dips at least 0.65 eV under its end on that side of the top, so the barrier from that dip is higher. In r²SCAN another route's start, with the reactants placed otherwise, lies 0.28 eV under this one's, so the barrier from there is that much higher. The two paths differ in whether Ga58–O185 changes, so some of the functionals' spread may come from that.", "HSE06": 1.18, "HISS": 1.38, "LC-ωPBE": 1.42, "r²SCAN": 0.88, "r²SCAN+rVV10": 0.81, "RPBE": 1.06}], "agreement": {"margin": 0.05, "all methods": {"on_each_member's_sign": {"agree": 4, "disagree": 0}, "on_each_pair's_order": {"agree": 3, "disagree": 3}}, "HISS against HSE06": {"on_each_member's_sign": {"agree": 4, "disagree": 0}, "on_each_pair's_order": {"agree": 6, "disagree": 0}, "mean_difference": 0.015, "mean_absolute_difference_as_percent_of_the_mean_size": 7.8, "mean_absolute_difference_in_changes_between_members_as_percent_of_their_mean_size": 33.2}, "r²SCAN against HSE06": {"on_each_member's_sign": {"agree": 4, "disagree": 0}, "on_each_pair's_order": {"agree": 6, "disagree": 0}, "mean_difference": -0.197, "mean_absolute_difference_as_percent_of_the_mean_size": 16.3, "mean_absolute_difference_in_changes_between_members_as_percent_of_their_mean_size": 30.9}, "r²SCAN+rVV10 against HSE06": {"on_each_member's_sign": {"agree": 4, "disagree": 0}, "on_each_pair's_order": {"agree": 6, "disagree": 0}, "mean_difference": -0.337, "mean_absolute_difference_as_percent_of_the_mean_size": 27.8, "mean_absolute_difference_in_changes_between_members_as_percent_of_their_mean_size": 37.5}, "RPBE against HSE06": {"on_each_member's_sign": {"agree": 4, "disagree": 0}, "on_each_pair's_order": {"agree": 3, "disagree": 3}, "mean_difference": 0.362, "mean_absolute_difference_as_percent_of_the_mean_size": 34.8, "mean_absolute_difference_in_changes_between_members_as_percent_of_their_mean_size": 92.2}}}]}